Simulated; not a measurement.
{"formula": "AgSnF5", "space_group": "C2/c", "property": "quasiparticle band gap", "method": {"name": "G₀W₀ from r²SCAN with the DFT code's correction for the incomplete basis, without phonons or spin–orbit coupling, but for the values that name the coupling", "program": "The DFT code, with the basis correction from", "known_error": "In our tests on 29 compounds of Ag, G₀W₀ from r²SCAN with the basis correction and the self-energy's diagonal alone missed 16 measured band gaps by 0.2 eV on average (by 7% in the median) and by 0.4 at worst, and was too wide in 4 and too narrow in 12. It lay from 0.27 eV below to 0.70 eV above the 13 measured optical gaps, which excitons can lower, and differed from them by 9% in the median. Spin–orbit coupling was included in those tests."}, "notes": ["For the gap with spin–orbit coupling, each band edge is moved as the coupling moves it in r²SCAN.", "Excitons absorb light below this gap: in our calculations on halides by 0.1 eV in a network with a narrow gap, as in PbI₂, and by 0.5 to 2.3 eV where the gap is wide or the complexes are separate, as in NaCl, LiF and Cs₂TiBr₆.", "Coordinates of k are in the reciprocal axes of the conventional cell."], "caution": "Some of these results are doubtful; see the notes after them.", "structure": {"cell": {"a": 9.198, "b": 6.723, "c": 8.168, "beta": 113.83}, "sites": [["Ag", "4e", 0, 0.4852, 0.25], ["Sn", "4a", 0, 0, 0], ["F", "4e", 0, 0.0305, 0.25], ["F", "8f", 0.0453, 0.2842, 1.003], ["F", "8f", 0.2248, 0.0605, 0.6089]], "relaxed_in": "r²SCAN", "starting_structure": "a calculated one from the Alexandria database"}, "values": {"band_gap_eV": 5.34, "gap_type": "direct, or nearly so", "valence_top_at": "Γ", "conduction_bottom_at": "Γ", "least_direct_gap_eV": 5.34, "numerical_error_eV": 0.31, "quasiparticle_weight_at_valence_top": 0.77, "quasiparticle_weight_at_conduction_bottom": 0.86, "gap_between_the_same_states_in_r²SCAN_eV": 1.84, "gap_between_the_same_states_with_bare_exchange_eV": 12.5, "band_gap_with_spin_orbit_eV": 5.26, "least_direct_gap_with_spin_orbit_eV": 5.26}, "ground_state": {"method": "r²SCAN", "program": "dft", "energy_above_hull_meV_per_atom": 2, "band_gap_eV": 1.84, "band_gap_with_spin_orbit_eV": 1.76, "magnetic_order": "none"}, "notes_on_the_results": {"notes": ["Other k-points, in another valley or along a flat band, lie so near an edge in energy that whether the gap is direct is too close to tell. Taken at face value, the valence band is 0.03 eV lower at the zone-boundary point k = (0.5, 0.5, 0) than at Γ.", "On 32 k-points, with the screening and the empty bands cut off at 100 eV, G₀W₀'s gap is an unconverged 4.58 eV between the final edge states. Extrapolating the mesh, from 15 and 32 points, changes that by −0.02 eV. The DFT code's own correction for the incomplete basis, taken from two further runs on that finer mesh, one without it and one with it and with the program's own choice of bands and screening cutoff, changes it by +0.77 eV. The numerical error is about ±0.31 eV, mostly from the basis. The basis's share of that error isn't measured for this crystal, but is taken as 40% of the correction, and at least 0.25 eV.", "G₀W₀ more than doubles r²SCAN's gap, so it depends more than usual on that start. In our tests on 14 such crystals (with an extrapolated basis), a start from HSE06 gave 0.1 to 1.3 eV more, with a median of 0.45.", "The compact d levels of Ag converge very slowly with the basis in GW, so where they form a band edge, the gap rests on the DFT code's correction for that basis, and may be off by a few tenths of an eV.", "As is usual, this G₀W₀ takes only the self-energy's diagonal, and linearises the quasiparticle equation. The weights Z are from the runs without the basis correction.", "The DFT code gives the quasiparticle levels and their correction for the basis, and our own scripts extrapolate them in k-points and interpolate them onto a denser mesh of k-points."]}, "run_times": {"this_property": ["G₀W₀@r²SCAN quasiparticle energies with their ground state (14 atoms, 15 k-points, 593 bands, 100 eV screening cutoff): 22 s on 4 vCPUs (Intel Xeon).", "G₀W₀@r²SCAN quasiparticle energies with their ground state (14 atoms, 32 k-points, 593 bands, 100 eV screening cutoff): 34 s on 16 vCPUs (Intel Xeon).", "r²SCAN single point with band energies (14 atoms, 48 k-points, bands at 12 k-points): 10 s on 4 vCPUs (Intel Xeon).", "G₀W₀@r²SCAN quasiparticle energies without the basis correction, with their ground state (14 atoms, 32 k-points, 593 bands, 100 eV screening cutoff): 3.6 min on 4 vCPUs (Intel Xeon).", "G₀W₀@r²SCAN quasiparticle energies with the basis correction, with their ground state (14 atoms, 32 k-points, 374 bands, 100 eV screening cutoff): 3.5 min on 4 vCPUs (Intel Xeon).", "r²SCAN+SOC single point with band energies (14 atoms, 48 k-points, with a search for the band edges over many further k-points): 15 s on 16 vCPUs (Intel Xeon).", "Together these used 44 vCPU-minutes."]}}